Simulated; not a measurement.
{"formula": "LaRh2GaGe", "space_group": "I4mm", "property": "optical response and colour of a metal", "method": {"name": "r²SCAN", "program": "dft", "known_error": "In our tests on 21 metals, its reflectance near 633 nm missed the measured one by 4 percentage points in the median, but by 19 to 28 in copper, TiN and AuAl₂, and in an earlier test by 38 in VN."}, "notes": ["The spectrum is that of independent particles, without local fields or spin–orbit coupling. The free electrons' damping isn't calculated, but taken as 0.1 eV. The transitions between bands are smeared by 0.1 eV, and their lifetimes, which would smooth peaks and dips, are left out.", "A reflectance is a flat surface's at normal incidence, and the colour is that of its mirror reflection in daylight. They and ε are means over polarisations. The film is free-standing and has that mean ε, and the sunlight is AM1.5G. The sphere is far smaller than the wavelength, and a value for a range is a mean over photon energy. The dip is the lowest clear local minimum from 390 to 750 nm, and its place is only rough.", "r²SCAN misplaces the f levels of La, so the transitions from or to them are unreliable.", "The lowest plasmon is taken as the first energy at which ε₁ rises through zero with an ε₂ under 2, or under 5 if that zero is sharp. The strongest peak of energy loss can lie far higher. Over 8 eV ε₁ often grazes zero, so the plasmon can be many eV wide, and another zero could have counted. Its energy hasn't been tested against measurement."], "values": {"unscreened_plasma_energy_of_free_electrons_eV": 4.28, "least_unscreened_plasma_energy_over_polarisations_eV": 3.34, "polarisation_of_plasmon_and_onset": "along c", "lowest_plasmon_eV": 14.09, "interband_onset_eV": null, "reflectance_percent": {"450 nm": 49, "550 nm": 43, "633 nm": 48, "650 nm": 49}, "permittivity_at_633_nm": {"ε1": 0.73, "ε2": 15}, "dip_in_reflectance": {"wavelength_nm": 560, "reflectance_percent": 43}, "interband_ε2": {"0.5 eV": 26, "0.75 eV": 32, "1 eV": 33, "1.25 eV": 23, "1.5 eV": 17, "2 eV": 14, "3 eV": 9.2, "5 eV": 8.8}, "colour_CIELAB": {"L*": 73, "a*": 2, "b*": -3, "C*": 4}, "sunlight_absorbed_by_an_opaque_piece_percent": 45, "daylight_through_a_10_nm_film_percent": 30, "width_of_hyperbolic_range_eV": 0.0, "absorption_of_a_small_sphere_in_water_um2_per_um3": {"400 to 700 nm": 19, "700 to 1350 nm": 6.9}, "mean_interband_ε2_from_800_to_2500_nm": 27}, "structure": {"cell": {"a": 4.241, "c": 10.442}, "sites": [["La", "2a", 0, 0, 0], ["Rh", "4b", 0, 0.5, 0.2465], ["Ga", "2a", 0, 0, 0.3691], ["Ge", "2a", 0, 0, 0.6296]], "relaxed_in": "r²SCAN", "starting_structure": "a calculated one from the Open Quantum Materials Database"}, "ground_state": {"method": "r²SCAN", "program": "dft", "energy_above_hull_meV_per_atom": 0, "magnetic_order": "none"}, "notes_on_the_results": {"notes": ["The free electrons' plasma energy is 4.28 eV (3.3 across c and 5.7 along c). The plasmon is given for light polarised along c, where the crystal conducts best. That polarisation's ε₁ first rises through zero at 2.14 eV, but with an ε₂ of 7.4 that is too damped to count as a plasmon. The lowest zero that is sharp, or has little loss, is the plasmon at 14.09 eV.", "Up to 8 eV, the mean ε₂ of the transitions between bands has a local peak of 36 at 0.9 eV. For light polarised along c, the ε₂ of the transitions between bands is already over 1 at 0.3 eV, the lowest energy that is looked at, so no onset is given. A clear window, in which it stays under 1 just above the plasmon, is looked for only where the plasmon lies under 5 eV.", "At 633 nm, by axis, ε is 2.1 + 18i across c and −2.0 + 8.2i along c. Depending on the polarisation, it reflects 50% across c and 45% along c, a contrast of 5 points.", "The absorption of a small sphere of it in water has no strong, clear peak between 0.5 and 5 eV, but rises to 53 μm² per μm³ by 5 eV. The sphere's plasmon needs ε₁ near −3.5 and a small ε₂.", "From 6.48 eV to 7.73 eV, ε₁ is negative for one polarisation and positive for another, and that is the widest of several such stretches. But to count as hyperbolic it has to be larger in size than ε₂ in both, and no such range is 0.05 eV wide. Within that stretch it comes nearest at 7.08 eV, where ε is 1.0 + 6.0i across c and −1.5 + 5.0i along c."]}, "run_times": {"this_property": ["r²SCAN single point with independent-particle optics (5 atoms, 600 k-points, 50 empty bands): 7.2 min on 4 vCPUs (AMD EPYC)."]}}